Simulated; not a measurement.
{"formula": "RbCrP2Se3S4", "space_group": "C2", "property": "orbital make-up of the electronic states", "method": {"name": "r²SCAN+rVV10, with Löwdin's projections of the states", "program": "our DFT code", "known_error": "In our tests on 61 crystals, our DFT code and VASP agreed within 0.05 eV on a centre and 1 point on a share nine times in ten, but another choice of orbitals often changes a share by 10 to 60% of itself, and typically moves a centre by 0.1 eV, or by 0.3 for an early metal's d and 0.7 for a metal's p."}, "notes": ["Our DFT code projects the states on free atoms' orbitals, made orthogonal by Löwdin's method, and our own script averages over energy, so counts and shares are approximate.", "A shell's centre is the mean energy of the middle 80% of its filled states, over all its element's atoms, and its marks are the means around their 10% and 90% points. Its count includes its share of the bonds, so a formally empty shell has one too.", "Energies are from the valence-band top, and states are counted down to −17 eV. A shell may have gaps between its marks, so its centre is a mean and needn't be a level. Weight in a distant band can pull a mark far out, and the centre too.", "The shares of the highest filled and the lowest empty state are means over any states that are degenerate with them. Those within 0.3 eV can differ, since a flatter band nearby can outweigh that state.", "The rest of the states lies in shells that aren't named, such as most elements' outer s, or in no orbital, as between the atoms. Most metals' empty p shells aren't projected on, so their neighbours' counts and shares take in part of that weight.", "These states are calculated without spin–orbit coupling, which would split Rb 4p and Se 4p.", "The remaining notes are on the crystal's structure and ground state.", "Without a U, the gap in r²SCAN+rVV10 of a compound with moments on an open d shell can be several times too narrow.", "r²SCAN+rVV10 can choose the wrong magnetic order, or give one to a crystal that really has none."], "structure": {"cell": {"a": 8.873, "b": 9.691, "c": 6.604, "beta": 96.11}, "sites": [["Rb", "2a", 0, 0, 0], ["Cr", "2b", 0, 0.623, 0.5], ["P", "4c", 0.204, 0.28, 0.5799], ["Se", "2b", 0, 0.1373, 0.5], ["Se", "4c", 0.1575, 0.6497, 0.2031], ["S", "4c", 0.1448, 0.4553, 0.7152], ["S", "4c", 0.1738, 0.7945, 0.6609]], "relaxed_in": "r²SCAN+rVV10", "starting_structure": "a calculated one from the Open Quantum Materials Database"}, "values": {"filled_shells": {"Rb 4p": {"electrons_per_atom": 6.0, "centre_eV": -10.33, "lower_mark_eV": -10.4, "upper_mark_eV": -10.3}, "Cr 3d": {"electrons_per_atom": 4.7, "centre_eV": -1.8, "lower_mark_eV": -4.6, "upper_mark_eV": -0.3}, "P 3p": {"electrons_per_atom": 2.9, "centre_eV": null, "lower_mark_eV": null, "upper_mark_eV": -3.6}, "Se 4p": {"electrons_per_atom": 4.4, "centre_eV": -2.31, "lower_mark_eV": -6.0, "upper_mark_eV": -0.4}, "S 3p": {"electrons_per_atom": 4.6, "centre_eV": -2.55, "lower_mark_eV": -6.0, "upper_mark_eV": -0.6}}, "shares_within_0.3_eV_of_the_valence_band_top_percent": {"Se 4p": 44, "S 3p": 32, "Cr 3d": 20, "P 3p": 1, "the rest": 3}, "shares_within_0.3_eV_of_the_conduction_band_bottom_percent": {"Cr 3d": 46, "S 3p": 19, "Se 4p": 18, "P 3p": 4, "the rest": 12}, "shares_of_the_highest_filled_state_percent": {"Se 4p": 60, "S 3p": 20, "Cr 3d": 17, "the rest": 3}, "shares_of_the_lowest_empty_state_percent": {"Cr 3d": 48, "S 3p": 23, "Se 4p": 11, "P 3p": 6, "the rest": 12}}, "ground_state": {"method": "r²SCAN+rVV10", "program": "our DFT code", "energy_above_hull_meV_per_atom": 2, "magnetic_order": "antiferromagnetic"}, "notes_on_the_results": {"notes": ["Part of P 3p lies far down, among the s bands, which pull its lower mark down to −13.2 eV, and can pull its centre too, which comes out at −7.19 eV, so neither is given as a value.", "The highest energy at which Rb 4p holds most of the states is −10.24 eV, and the next band begins 1.00 eV above that."]}, "run_times": {"this_property": ["Our DFT code, r²SCAN+rVV10 single point with density of states (22 atoms, 4×4×4 k-mesh, 392-point k-mesh for the density of states, spin-polarised): 7.1 min on 16 vCPUs (Intel Xeon)."]}}